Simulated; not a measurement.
{"formula": "Ba2ZrTiO6", "space_group": "Fm-3m", "property": "point defect", "of": {"defect": "N on O's site"}, "method": {"name": "DD-RSH-CAM supercell at one k-point, with the atoms held where r²SCAN left them after a search in PBEsol, and corrected for its size", "program": "VASP 6.6.1, with our DFT code for the band gap and the permittivities, and pydefect 0.10.1 for the correction", "known_error": "Four deep acceptors' levels were 0.4 to 1.2 eV deeper than measured."}, "notes": ["The remaining notes are on the crystal's structure and ground state.", "The gap in r²SCAN is typically 20 to 30% too narrow, by our tests."], "caution": "Some of these results are doubtful; see the notes after them.", "values": {"host_band_gap_eV": 4.88, "stable_charges": null, "transition_levels": [{"charges": "+3/+2", "above_valence_band_eV": 1.72, "below_conduction_band_eV": 3.16}, {"charges": "+2/0", "above_valence_band_eV": null, "below_conduction_band_eV": null}, {"charges": "0/-1", "above_valence_band_eV": 2.35, "below_conduction_band_eV": 2.54}]}, "structure": {"cell": {"a": 8.191}, "sites": [["Ba", "8c", 0.25, 0.25, 0.25], ["Zr", "4a", 0, 0, 0], ["Ti", "4b", 0.5, 0.5, 0.5], ["O", "24e", 0.2573, 0, 0]], "relaxed_in": "r²SCAN", "starting_structure": "a calculated one from the Open Quantum Materials Database"}, "ground_state": {"method": "r²SCAN", "program": "our DFT code", "energy_above_hull_meV_per_atom": 1, "magnetic_order": "none"}, "notes_on_the_results": {"notes": ["Charges from +3 to −1 were calculated, in a supercell of 60 atoms whose images lie 10.0 Å apart. There, at one mean-value k-point, away from Γ, VASP relaxed 16 defect structures with PBEsol, and then, with r²SCAN, the best at each charge that the defect held. A relaxation stops, often at its first step in the second functional, once it is predicted to gain under 4 meV more in the first or 8 meV in the second, and that gain is counted. One that runs out of steps may have up to 50 meV left. The size correction (after Kumagai and Oba) uses a static permittivity of 130.", "VASP then ran DD-RSH-CAM on five of the defect's structures and on the perfect cell, with the atoms held. Those are the states that were stable in r²SCAN or might become so, and the hybrid hasn't tested any other charge. The valence-band top is the perfect cell's highest level, moved by r²SCAN's step from its k-point to the true top, and the gap of 4.9 eV is DD-RSH-CAM's by our DFT code. DD-RSH-CAM's share of exact exchange falls from 100% at short range to 20% at long range, which is the inverse of the crystal's electronic permittivity, and is half way between at 0.3 Å. Where a band edge is made of d levels whose shell isn't full, DD-RSH-CAM's gap can be far too wide: by 1 to 3 eV in the monoxides from MnO to NiO (Liu et al., 2020, J. Phys.: Condens. Matter 32, 015502). In our tests it is 0.7 eV too wide in TiO₂, whose shell is empty, and in LiCoO₂, whose cobalt has no moment, it is 6.5 eV where HSE06 gives 4.2.", "The study in r²SCAN has these doubts. The closed shell at a charge of +1 came out unstable beside a stable open one, from whose structure it wasn't started. So a lower form or spin of it may have been missed, and its energy and levels aren't settled. The hybrid ran only on its structures, so a level beside a charge of +1 isn't settled here either.", "As the Fermi level rises through the gap, the defect's charge seems to go from +3 to +2, then 0, then −1. (+3/+2) lies 1.72 eV above the valence-band top and 3.16 eV below the conduction-band bottom. (+2/0) isn't settled, and came out 2.18 eV above the valence-band top and 2.70 eV below the conduction-band bottom. It takes more than one electron at once (negative U), and there the charge +1 lies 0.46 eV higher. (0/−1) lies 2.35 eV above the valence-band top and 2.54 eV below the conduction-band bottom.", "Counting from the valence-band top, the study from r²SCAN's energies, in HSE06's gap of 3.9 eV, has (+3/+2) at 1.14 eV; (+2/0) at 1.43 eV; (0/−1) at 1.67 eV. That puts (+3/+2) 2.73 eV, (+2/0) 2.43 eV and (0/−1) 2.19 eV below HSE06's conduction-band bottom. Not all of that study's levels are settled.", "At a charge of −1, it has 1 Ti at 1.85 Å, 1 Zr at 2.09 Å and 4 Ba at 2.90 Å, where O had 1 Ti at 1.99 Å, 1 Zr at 2.11 Å and 4 Ba at 2.90 Å. At a charge of 0, with one unpaired electron and 68% of the atoms' spin on one N, it has 1 Ti at 2.00 Å, 1 Zr at 2.19 Å and 4 Ba at 2.92 Å, where O had 1 Ti at 1.99 Å, 1 Zr at 2.11 Å and 4 Ba at 2.90 Å. At a charge of +2, with one unpaired electron and 62% of the atoms' spin on one N, it has 1 O at 1.37 Å, 1 Ti at 2.06 Å and 2 Ba at 2.86 Å, where O had 1 Ti at 1.99 Å, 1 Zr at 2.11 Å and 4 Ba at 2.90 Å (of which 2 Ba are now 3.20 Å away and 1 Zr is now 2.40 Å away), and lies 0.4 Å off the site, and one O atom has moved 1.1 Å towards the defect's site. At a charge of +3, with two unpaired electrons and 82% of the atoms' spin on one N and one O, it has 1 O at 1.28 Å and 2 Ba at 2.86 Å, where O had 1 Ti at 1.99 Å, 1 Zr at 2.11 Å and 4 Ba at 2.90 Å (of which 2 Ba are now 3.26 to 3.29 Å away, 1 Zr is now 2.40 Å away and 1 Ti is now 2.25 Å away), and lies 0.5 Å off the site, and one O atom has moved 1.2 Å towards the defect's site.", "At a charge of +3, DD-RSH-CAM leaves a force of 1.7 eV/Å, net of any in the perfect cell, on an atom, so that state might gain up to some tenths of an eV by relaxing.", "No charge more positive than +3 was calculated, though it may reach one, so a level may be missing. Each charge's spin was chosen in PBEsol, at a k-point that splits degenerate levels, so a higher one may be the true one. Only the nearest neighbours are listed, so longer bonds may be left out."]}, "run_times": {"this_property": ["Our DFT code, r²SCAN DFPT permittivity and Born charges with their ground state (10 atoms, 5×5×5 k-mesh, further k-points of its own for the field's response): 17 s on 4 vCPUs (AMD EPYC).", "Our DFT code, RPA@r²SCAN dielectric matrix at one q-point with its ground state (10 atoms, 4 k-points, 1,233 empty bands, 150 eV screening cutoff): 8 s on 16 vCPUs (AMD EPYC).", "Our DFT code, DD-RSH-CAM single point (10 atoms, 4×4×4 k-mesh): 14 s on 16 vCPUs (AMD EPYC).", "Our DFT code, r²SCAN single point (10 atoms, 4×4×4 k-mesh): 6 s on 4 vCPUs (AMD EPYC).", "Our DFT code, HSE06 single point (10 atoms, 4×4×4 k-mesh): 10 s on 16 vCPUs (AMD EPYC).", "Our DFT code, r²SCAN single point with band energies (10 atoms, 5×5×5 k-mesh, bands at 4 k-points): 5 s on 4 vCPUs (AMD EPYC).", "Our DFT code, r²SCAN DFPT Γ-point phonons, permittivity and Born charges with their ground state (10 atoms, 5×5×5 k-mesh, further k-points of its own for the field's response): 14 s on 16 vCPUs (AMD EPYC).", "pydefect, finite-size charge corrections, 21 runs: 2 to 3 s each on 4 vCPUs, summing to 49 s.", "Its runs, timed or not, include those on the perfect crystal, and the semilocal search for the defect's structures."]}}